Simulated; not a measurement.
{"formula": "Cu2AuAl", "space_group": "P4/mmm", "property": "optical response and colour of a metal", "method": {"name": "r²SCAN", "program": "dft", "known_error": "In our tests on 21 metals, its reflectance near 633 nm missed the measured one by 4 percentage points in the median, but by 19 to 28 in copper, TiN and AuAl₂, and in an earlier test by 38 in VN."}, "notes": ["The spectrum is that of independent particles, without local fields or spin–orbit coupling. The free electrons' damping isn't calculated, but taken as 0.1 eV. The transitions between bands are smeared by 0.1 eV, and their lifetimes, which would smooth peaks and dips, are left out.", "A reflectance is a flat surface's at normal incidence, and the colour is that of its mirror reflection in daylight. They and ε are means over polarisations. The film is free-standing and has that mean ε, and the sunlight is AM1.5G. The sphere is far smaller than the wavelength, and a value for a range is a mean over photon energy. The dip is the lowest clear local minimum from 390 to 750 nm, and its place is only rough.", "r²SCAN puts the filled d bands of Cu and Au too high, so any transitions from them begin too low, in a true metal by some tenths of an eV.", "The lowest plasmon is taken as the first energy at which ε₁ rises through zero with an ε₂ under 2, or under 5 if that zero is sharp. The strongest peak of energy loss can lie far higher. Over 8 eV ε₁ often grazes zero, so the plasmon can be many eV wide, and another zero could have counted. Its energy hasn't been tested against measurement."], "caution": "The crystal's structure or ground state is in some doubt; see the notes after the results.", "values": {"unscreened_plasma_energy_of_free_electrons_eV": 8.7, "least_unscreened_plasma_energy_over_polarisations_eV": 8.41, "polarisation_of_plasmon_and_onset": "none, as they are those of the mean ε", "lowest_plasmon_eV": 15.43, "interband_onset_eV": null, "reflectance_percent": {"450 nm": 59, "550 nm": 52, "633 nm": 60, "650 nm": 64}, "permittivity_at_633_nm": {"ε1": -6.2, "ε2": 8.2}, "dip_in_reflectance": {"wavelength_nm": 570, "reflectance_percent": 52}, "interband_ε2": {"0.5 eV": 33, "0.75 eV": 12, "1 eV": 4.3, "1.25 eV": 2.7, "1.5 eV": 2.8, "2 eV": 7.9, "3 eV": 9.5, "5 eV": 5.8}, "plasmonic_quality_−ε1/ε2_at_633_nm": 0.76, "colour_CIELAB": {"L*": 78, "a*": 5, "b*": -4, "C*": 6}, "sunlight_absorbed_by_an_opaque_piece_percent": 24, "daylight_through_a_10_nm_film_percent": 35, "width_of_hyperbolic_range_eV": 0.0, "absorption_of_a_small_sphere_in_water_um2_per_um3": {"400 to 700 nm": 22, "700 to 1350 nm": 2.0}, "mean_interband_ε2_from_800_to_2500_nm": 8.3}, "structure": {"cell": {"a": 3.782, "c": 3.822}, "sites": [["Cu", "2e", 0, 0.5, 0.5], ["Au", "1a", 0, 0, 0], ["Al", "1c", 0.5, 0.5, 0]], "relaxed_in": "r²SCAN", "starting_structure": "a calculated one from the Alexandria database"}, "ground_state": {"method": "r²SCAN", "program": "dft", "energy_above_hull_meV_per_atom": 23, "magnetic_order": "none"}, "notes_on_the_results": {"notes": ["The free electrons' plasma energy is 8.70 eV (8.8 across c and 8.4 along c). The mean ε₁ first rises through zero at 10.37 eV, but with an ε₂ of 2.3 that is too damped to count as a plasmon. With such a loss a zero counts only if its width is under a fifth of its energy, and this one's width is 8.70 eV. The lowest zero that is sharp, or has little loss, is the plasmon at 15.43 eV.", "Up to 8 eV, the mean ε₂ of the transitions between bands has a local peak of 14 at 2.6 eV. It is already over 1 at 0.3 eV, the lowest energy that is looked at, so no onset is given. A clear window, in which it stays under 1 just above the plasmon, is looked for only where the plasmon lies under 5 eV.", "At 633 nm, depending on the polarisation, it reflects 62% across c and 56% along c, a contrast of 6 points.", "Between 0.5 and 5 eV, a small sphere of it in water absorbs with its most prominent peak at 1.99 eV, where its cross-section for each volume is 23 μm² per μm³ and ε is −4.5 + 8.9i for the polarisation that absorbs most. By 5 eV that cross-section has risen further, to 84. The sphere's plasmon needs ε₁ near −3.5 and a small ε₂.", "The remaining notes are on the crystal's structure and ground state.", "The crystal lies 23 meV per atom above another structure of this formula, one built by analogy with a form of Cu₂AuGa, in space group Pmmn."]}, "run_times": {"this_property": ["r²SCAN single point with independent-particle optics (4 atoms, 1,024 k-points, 49 bands, k·p interpolation between the k-points): 39 s on 4 vCPUs (Intel Xeon)."]}}